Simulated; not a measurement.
{"series": "dissociative adsorption, as the face changes (reaction: SiHCl₃(g) → SiCl₃* + H*; crystal: 4H-SiC; cover of the other sites: H)", "what_changes": "the face", "about": "These values are gathered from the members' own records, and the series may have further members that aren't given here. A pair of members is compared in the methods that have both. The methods disagree on it if two put it in opposite orders, each by more than any stated margin, and it's otherwise too close to tell if one is within that margin. Signs are counted likewise. A percentage is null where the mean size is within the margin. Agreement between methods doesn't show that they're right.", "quantities": [{"quantity": "the barrier from the lowest earlier minimum on the surface to the saddle, in eV", "methods_and_checks": ["Plane-wave PAW DFT on slabs in the DFT code, with no zero-point terms. A learned potential proposed the structures, r²SCAN+rVV10 converged them, and any other method is a single point on those. This sort of step missed our check against measurements. Against 3 measured activation energies of hydrides' and HCl's sticking on Si(001) and Ge(001), with zero-point terms added and the lowest of our mechanisms for each, r²SCAN+rVV10 was off by 0.33 eV on average (98% of their mean size), and too low in each. On the same structures the error was 0.26 eV (77%) in HSE06-D3(BJ), 0.21 eV (62%) in rev-vdW-DF2, 0.19 eV (57%) in RPBE. An apparent activation energy of sticking is only a rough measure of the saddle's energy from the gas. RPBE has no dispersion term, so can put a state that dispersion binds, as it does a large adsorbed molecule, far too high. The methods' agreement is therefore also counted without it."], "members": [{"member": "(000-1) with bilayer steps, at two neighbouring atoms of a step's edge (bare Si and bare Si)", "note": "Its own record lists a doubt. The program warned of one of its states in rev-vdW-DF2 and RPBE.", "r²SCAN+rVV10": 0.05, "HSE06-D3(BJ)": 0.02, "rev-vdW-DF2": -0.01, "RPBE": 0.11, "ωB97M-V": 0.14}, {"member": "(000-1), at two neighbouring top atoms (bare C and bare C)", "note": "Its own record lists a doubt. The program warned of one of its states in rev-vdW-DF2 and RPBE.", "r²SCAN+rVV10": 0.09, "HSE06-D3(BJ)": 0.05, "rev-vdW-DF2": 0.01, "RPBE": 0.04}, {"member": "(0001) with bilayer steps, at two neighbouring atoms of a step's edge (bare C and bare C)", "note": "No path was found."}, {"member": "(0001), at two neighbouring top atoms (bare Si and bare Si)", "note": "Its own record lists a doubt.", "r²SCAN+rVV10": 0.08, "HSE06-D3(BJ)": 0.03, "rev-vdW-DF2": -0.05, "RPBE": 0.2, "ωB97M-V": 0.14}, {"member": "(11-20), at two bonded surface atoms (bare Si and bare C)", "note": "No path was found."}], "agreement": {"margin": 0.03, "all methods but RPBE": {"on_each_member's_sign": {"agree": 0, "disagree": 1, "too_close_to_tell": 2}, "on_each_pair's_order": {"agree": 0, "disagree": 0, "too_close_to_tell": 3}}, "all methods": {"on_each_member's_sign": {"agree": 0, "disagree": 1, "too_close_to_tell": 2}, "on_each_pair's_order": {"agree": 0, "disagree": 3}}, "HSE06-D3(BJ) against r²SCAN+rVV10": {"on_each_member's_sign": {"agree": 1, "disagree": 0, "too_close_to_tell": 2}, "on_each_pair's_order": {"agree": 0, "disagree": 0, "too_close_to_tell": 3}, "mean_difference": -0.04, "mean_absolute_difference_as_percent_of_the_mean_size": 54.5, "mean_absolute_difference_in_changes_between_members_as_percent_of_their_mean_size": null}, "rev-vdW-DF2 against r²SCAN+rVV10": {"on_each_member's_sign": {"agree": 0, "disagree": 1, "too_close_to_tell": 2}, "on_each_pair's_order": {"agree": 0, "disagree": 0, "too_close_to_tell": 3}, "mean_difference": -0.09, "mean_absolute_difference_as_percent_of_the_mean_size": 122.7, "mean_absolute_difference_in_changes_between_members_as_percent_of_their_mean_size": null}, "ωB97M-V against r²SCAN+rVV10": {"on_each_member's_sign": {"agree": 2, "disagree": 0}, "on_each_pair's_order": {"agree": 0, "disagree": 0, "too_close_to_tell": 1}, "mean_difference": 0.075, "mean_absolute_difference_as_percent_of_the_mean_size": 115.4, "mean_absolute_difference_in_changes_between_members_as_percent_of_their_mean_size": null}, "RPBE against r²SCAN+rVV10": {"on_each_member's_sign": {"agree": 3, "disagree": 0}, "on_each_pair's_order": {"agree": 0, "disagree": 1, "too_close_to_tell": 2}, "mean_difference": 0.0433, "mean_absolute_difference_as_percent_of_the_mean_size": 104.5, "mean_absolute_difference_in_changes_between_members_as_percent_of_their_mean_size": null}}}, {"quantity": "the largest rise on the whole way from the reactants to the products, any desorption included, in eV", "methods_and_checks": ["Plane-wave PAW DFT on slabs in the DFT code, with no zero-point terms. A learned potential proposed the structures, r²SCAN+rVV10 converged them, and any other method is a single point on those. This sort of step missed our check against measurements. Against 3 measured activation energies of hydrides' and HCl's sticking on Si(001) and Ge(001), with zero-point terms added and the lowest of our mechanisms for each, r²SCAN+rVV10 was off by 0.33 eV on average (98% of their mean size), and too low in each. On the same structures the error was 0.26 eV (77%) in HSE06-D3(BJ), 0.21 eV (62%) in rev-vdW-DF2, 0.19 eV (57%) in RPBE. An apparent activation energy of sticking is only a rough measure of the saddle's energy from the gas. RPBE has no dispersion term, so can put a state that dispersion binds, as it does a large adsorbed molecule, far too high. The methods' agreement is therefore also counted without it."], "members": [{"member": "(000-1) with bilayer steps, at two neighbouring atoms of a step's edge (bare Si and bare Si)", "note": "Its own record lists a doubt. The program warned of one of its states in rev-vdW-DF2 and RPBE.", "r²SCAN+rVV10": 0.05, "HSE06-D3(BJ)": 0.02, "rev-vdW-DF2": 0.0, "RPBE": 0.26, "ωB97M-V": 0.14}, {"member": "(000-1), at two neighbouring top atoms (bare C and bare C)", "note": "Its own record lists a doubt. The program warned of one of its states in rev-vdW-DF2 and RPBE.", "r²SCAN+rVV10": 0.09, "HSE06-D3(BJ)": 0.05, "rev-vdW-DF2": 0.01, "RPBE": 0.22}, {"member": "(0001) with bilayer steps, at two neighbouring atoms of a step's edge (bare C and bare C)", "note": "No path was found."}, {"member": "(0001), at two neighbouring top atoms (bare Si and bare Si)", "note": "Its own record lists a doubt.", "r²SCAN+rVV10": 0.08, "HSE06-D3(BJ)": 0.03, "rev-vdW-DF2": 0.0, "RPBE": 0.38, "ωB97M-V": 0.14}, {"member": "(11-20), at two bonded surface atoms (bare Si and bare C)", "note": "No path was found."}], "agreement": {"margin": 0.03, "all methods but RPBE": {"on_each_member's_sign": {"agree": 0, "disagree": 0, "too_close_to_tell": 3}, "on_each_pair's_order": {"agree": 0, "disagree": 0, "too_close_to_tell": 3}}, "all methods": {"on_each_member's_sign": {"agree": 0, "disagree": 0, "too_close_to_tell": 3}, "on_each_pair's_order": {"agree": 0, "disagree": 1, "too_close_to_tell": 2}}, "HSE06-D3(BJ) against r²SCAN+rVV10": {"on_each_member's_sign": {"agree": 1, "disagree": 0, "too_close_to_tell": 2}, "on_each_pair's_order": {"agree": 0, "disagree": 0, "too_close_to_tell": 3}, "mean_difference": -0.04, "mean_absolute_difference_as_percent_of_the_mean_size": 54.5, "mean_absolute_difference_in_changes_between_members_as_percent_of_their_mean_size": null}, "rev-vdW-DF2 against r²SCAN+rVV10": {"on_each_member's_sign": {"agree": 0, "disagree": 0, "too_close_to_tell": 3}, "on_each_pair's_order": {"agree": 0, "disagree": 0, "too_close_to_tell": 3}, "mean_difference": -0.07, "mean_absolute_difference_as_percent_of_the_mean_size": 95.5, "mean_absolute_difference_in_changes_between_members_as_percent_of_their_mean_size": null}, "ωB97M-V against r²SCAN+rVV10": {"on_each_member's_sign": {"agree": 2, "disagree": 0}, "on_each_pair's_order": {"agree": 0, "disagree": 0, "too_close_to_tell": 1}, "mean_difference": 0.075, "mean_absolute_difference_as_percent_of_the_mean_size": 115.4, "mean_absolute_difference_in_changes_between_members_as_percent_of_their_mean_size": null}, "RPBE against r²SCAN+rVV10": {"on_each_member's_sign": {"agree": 3, "disagree": 0}, "on_each_pair's_order": {"agree": 0, "disagree": 1, "too_close_to_tell": 2}, "mean_difference": 0.213, "mean_absolute_difference_as_percent_of_the_mean_size": 290.9, "mean_absolute_difference_in_changes_between_members_as_percent_of_their_mean_size": null}}}, {"quantity": "the saddle's energy from the gas, in eV", "methods_and_checks": ["Plane-wave PAW DFT on slabs in the DFT code, with no zero-point terms. A learned potential proposed the structures, r²SCAN+rVV10 converged them, and any other method is a single point on those. This sort of step missed our check against measurements. Against 3 measured activation energies of hydrides' and HCl's sticking on Si(001) and Ge(001), with zero-point terms added and the lowest of our mechanisms for each, r²SCAN+rVV10 was off by 0.33 eV on average (98% of their mean size), and too low in each. On the same structures the error was 0.26 eV (77%) in HSE06-D3(BJ), 0.21 eV (62%) in rev-vdW-DF2, 0.19 eV (57%) in RPBE. An apparent activation energy of sticking is only a rough measure of the saddle's energy from the gas. RPBE has no dispersion term, so can put a state that dispersion binds, as it does a large adsorbed molecule, far too high. The methods' agreement is therefore also counted without it."], "members": [{"member": "(000-1) with bilayer steps, at two neighbouring atoms of a step's edge (bare Si and bare Si)", "note": "Its own record lists a doubt. The program warned of one of its states in RPBE.", "r²SCAN+rVV10": -0.35, "HSE06-D3(BJ)": -0.58, "rev-vdW-DF2": -0.45, "RPBE": 0.26, "ωB97M-V": -0.32}, {"member": "(000-1), at two neighbouring top atoms (bare C and bare C)", "note": "Its own record lists a doubt. The program warned of one of its states in rev-vdW-DF2 and RPBE.", "r²SCAN+rVV10": -0.31, "HSE06-D3(BJ)": -0.55, "rev-vdW-DF2": -0.4, "RPBE": 0.22}, {"member": "(0001) with bilayer steps, at two neighbouring atoms of a step's edge (bare C and bare C)", "note": "No path was found."}, {"member": "(0001), at two neighbouring top atoms (bare Si and bare Si)", "note": "Its own record lists a doubt.", "r²SCAN+rVV10": -0.22, "HSE06-D3(BJ)": -0.46, "rev-vdW-DF2": -0.39, "RPBE": 0.38, "ωB97M-V": -0.22}, {"member": "(11-20), at two bonded surface atoms (bare Si and bare C)", "note": "No path was found."}], "agreement": {"margin": 0.03, "all methods but RPBE": {"on_each_member's_sign": {"agree": 3, "disagree": 0}, "on_each_pair's_order": {"agree": 1, "disagree": 0, "too_close_to_tell": 2}}, "all methods": {"on_each_member's_sign": {"agree": 0, "disagree": 3}, "on_each_pair's_order": {"agree": 1, "disagree": 1, "too_close_to_tell": 1}}, "HSE06-D3(BJ) against r²SCAN+rVV10": {"on_each_member's_sign": {"agree": 3, "disagree": 0}, "on_each_pair's_order": {"agree": 2, "disagree": 0, "too_close_to_tell": 1}, "mean_difference": -0.237, "mean_absolute_difference_as_percent_of_the_mean_size": 80.7, "mean_absolute_difference_in_changes_between_members_as_percent_of_their_mean_size": 7.7}, "rev-vdW-DF2 against r²SCAN+rVV10": {"on_each_member's_sign": {"agree": 3, "disagree": 0}, "on_each_pair's_order": {"agree": 2, "disagree": 0, "too_close_to_tell": 1}, "mean_difference": -0.12, "mean_absolute_difference_as_percent_of_the_mean_size": 40.9, "mean_absolute_difference_in_changes_between_members_as_percent_of_their_mean_size": 61.5}, "ωB97M-V against r²SCAN+rVV10": {"on_each_member's_sign": {"agree": 2, "disagree": 0}, "on_each_pair's_order": {"agree": 1, "disagree": 0}, "mean_difference": 0.015, "mean_absolute_difference_as_percent_of_the_mean_size": 5.3, "mean_absolute_difference_in_changes_between_members_as_percent_of_their_mean_size": 23.1}, "RPBE against r²SCAN+rVV10": {"on_each_member's_sign": {"agree": 0, "disagree": 3}, "on_each_pair's_order": {"agree": 2, "disagree": 1}, "mean_difference": 0.58, "mean_absolute_difference_as_percent_of_the_mean_size": 197.7, "mean_absolute_difference_in_changes_between_members_as_percent_of_their_mean_size": 61.5}}}, {"quantity": "the adsorption energy, in eV", "methods_and_checks": ["Plane-wave PAW DFT on slabs in the DFT code, with no zero-point terms. A learned potential proposed the structures, r²SCAN+rVV10 converged them, and any other method is a single point on those. This sort of step missed our check against measurements. Against 3 measured activation energies of hydrides' and HCl's sticking on Si(001) and Ge(001), with zero-point terms added and the lowest of our mechanisms for each, r²SCAN+rVV10 was off by 0.33 eV on average (98% of their mean size), and too low in each. On the same structures the error was 0.26 eV (77%) in HSE06-D3(BJ), 0.21 eV (62%) in rev-vdW-DF2, 0.19 eV (57%) in RPBE. An apparent activation energy of sticking is only a rough measure of the saddle's energy from the gas. RPBE has no dispersion term, so can put a state that dispersion binds, as it does a large adsorbed molecule, far too high. The methods' agreement is therefore also counted without it."], "members": [{"member": "(000-1) with bilayer steps, at two neighbouring atoms of a step's edge (bare Si and bare Si)", "note": "Its own record lists a doubt. The program warned of one of its states in rev-vdW-DF2 and RPBE.", "r²SCAN+rVV10": -0.4, "HSE06-D3(BJ)": -0.6, "rev-vdW-DF2": -0.43, "RPBE": 0.15, "ωB97M-V": -0.46}, {"member": "(000-1), at two neighbouring top atoms (bare C and bare C)", "note": "Its own record lists a doubt.", "r²SCAN+rVV10": -0.4, "HSE06-D3(BJ)": -0.6, "rev-vdW-DF2": -0.41, "RPBE": 0.17}, {"member": "(0001) with bilayer steps, at two neighbouring atoms of a step's edge (bare C and bare C)", "note": "Its own record lists a doubt.", "r²SCAN+rVV10": -0.35, "HSE06-D3(BJ)": -0.53, "rev-vdW-DF2": -0.36, "RPBE": 0.21, "ωB97M-V": -0.44}, {"member": "(0001), at two neighbouring top atoms (bare Si and bare Si)", "note": "Its own record lists a doubt.", "r²SCAN+rVV10": -0.3, "HSE06-D3(BJ)": -0.49, "rev-vdW-DF2": -0.34, "RPBE": 0.19, "ωB97M-V": -0.36}, {"member": "(11-20), at two bonded surface atoms (bare Si and bare C)", "r²SCAN+rVV10": -0.51, "HSE06-D3(BJ)": -0.7, "rev-vdW-DF2": -0.49, "RPBE": 0.24, "ωB97M-V": -0.64}], "agreement": {"margin": 0.03, "all methods but RPBE": {"on_each_member's_sign": {"agree": 5, "disagree": 0}, "on_each_pair's_order": {"agree": 7, "disagree": 0, "too_close_to_tell": 3}}, "all methods": {"on_each_member's_sign": {"agree": 0, "disagree": 5}, "on_each_pair's_order": {"agree": 2, "disagree": 3, "too_close_to_tell": 5}}, "HSE06-D3(BJ) against r²SCAN+rVV10": {"on_each_member's_sign": {"agree": 5, "disagree": 0}, "on_each_pair's_order": {"agree": 9, "disagree": 0, "too_close_to_tell": 1}, "mean_difference": -0.192, "mean_absolute_difference_as_percent_of_the_mean_size": 49.0, "mean_absolute_difference_in_changes_between_members_as_percent_of_their_mean_size": 10.6}, "rev-vdW-DF2 against r²SCAN+rVV10": {"on_each_member's_sign": {"agree": 5, "disagree": 0}, "on_each_pair's_order": {"agree": 8, "disagree": 0, "too_close_to_tell": 2}, "mean_difference": -0.014, "mean_absolute_difference_as_percent_of_the_mean_size": 5.6, "mean_absolute_difference_in_changes_between_members_as_percent_of_their_mean_size": 29.8}, "ωB97M-V against r²SCAN+rVV10": {"on_each_member's_sign": {"agree": 4, "disagree": 0}, "on_each_pair's_order": {"agree": 5, "disagree": 0, "too_close_to_tell": 1}, "mean_difference": -0.085, "mean_absolute_difference_as_percent_of_the_mean_size": 21.8, "mean_absolute_difference_in_changes_between_members_as_percent_of_their_mean_size": 35.3}, "RPBE against r²SCAN+rVV10": {"on_each_member's_sign": {"agree": 0, "disagree": 5}, "on_each_pair's_order": {"agree": 3, "disagree": 3, "too_close_to_tell": 4}, "mean_difference": 0.584, "mean_absolute_difference_as_percent_of_the_mean_size": 149.0, "mean_absolute_difference_in_changes_between_members_as_percent_of_their_mean_size": 114.9}}}, {"quantity": "the reaction energy, in eV", "methods_and_checks": ["Plane-wave PAW DFT on slabs in the DFT code, with no zero-point terms. A learned potential proposed the structures, r²SCAN+rVV10 converged them, and any other method is a single point on those. This sort of step missed our check against measurements. Against 3 measured activation energies of hydrides' and HCl's sticking on Si(001) and Ge(001), with zero-point terms added and the lowest of our mechanisms for each, r²SCAN+rVV10 was off by 0.33 eV on average (98% of their mean size), and too low in each. On the same structures the error was 0.26 eV (77%) in HSE06-D3(BJ), 0.21 eV (62%) in rev-vdW-DF2, 0.19 eV (57%) in RPBE. An apparent activation energy of sticking is only a rough measure of the saddle's energy from the gas. RPBE has no dispersion term, so can put a state that dispersion binds, as it does a large adsorbed molecule, far too high. The methods' agreement is therefore also counted without it."], "members": [{"member": "(000-1) with bilayer steps, at two neighbouring atoms of a step's edge (bare Si and bare Si)", "note": "Its own record lists a doubt. The program warned of one of its states in RPBE.", "r²SCAN+rVV10": -3.03, "HSE06-D3(BJ)": -3.49, "rev-vdW-DF2": -3.09, "RPBE": -2.06, "ωB97M-V": -3.54}, {"member": "(000-1), at two neighbouring top atoms (bare C and bare C)", "note": "Its own record lists a doubt.", "r²SCAN+rVV10": -4.33, "HSE06-D3(BJ)": -4.86, "rev-vdW-DF2": -4.41, "RPBE": -3.22}, {"member": "(0001) with bilayer steps, at two neighbouring atoms of a step's edge (bare C and bare C)", "note": "Its own record lists a doubt.", "r²SCAN+rVV10": -3.24, "HSE06-D3(BJ)": -3.77, "rev-vdW-DF2": -3.37, "RPBE": -2.21, "ωB97M-V": -3.82}, {"member": "(0001), at two neighbouring top atoms (bare Si and bare Si)", "note": "Its own record lists a doubt.", "r²SCAN+rVV10": -2.65, "HSE06-D3(BJ)": -3.14, "rev-vdW-DF2": -2.73, "RPBE": -1.7, "ωB97M-V": -3.16}, {"member": "(11-20), at two bonded surface atoms (bare Si and bare C)", "r²SCAN+rVV10": -2.94, "HSE06-D3(BJ)": -3.27, "rev-vdW-DF2": -2.84, "RPBE": -1.84, "ωB97M-V": -3.07}], "agreement": {"margin": 0.03, "all methods but RPBE": {"on_each_member's_sign": {"agree": 5, "disagree": 0}, "on_each_pair's_order": {"agree": 9, "disagree": 1}}, "all methods": {"on_each_member's_sign": {"agree": 5, "disagree": 0}, "on_each_pair's_order": {"agree": 9, "disagree": 1}}, "HSE06-D3(BJ) against r²SCAN+rVV10": {"on_each_member's_sign": {"agree": 5, "disagree": 0}, "on_each_pair's_order": {"agree": 10, "disagree": 0}, "mean_difference": -0.468, "mean_absolute_difference_as_percent_of_the_mean_size": 14.5, "mean_absolute_difference_in_changes_between_members_as_percent_of_their_mean_size": 12.8}, "rev-vdW-DF2 against r²SCAN+rVV10": {"on_each_member's_sign": {"agree": 5, "disagree": 0}, "on_each_pair's_order": {"agree": 10, "disagree": 0}, "mean_difference": -0.05, "mean_absolute_difference_as_percent_of_the_mean_size": 2.8, "mean_absolute_difference_in_changes_between_members_as_percent_of_their_mean_size": 13.1}, "ωB97M-V against r²SCAN+rVV10": {"on_each_member's_sign": {"agree": 4, "disagree": 0}, "on_each_pair's_order": {"agree": 5, "disagree": 1}, "mean_difference": -0.432, "mean_absolute_difference_as_percent_of_the_mean_size": 14.6, "mean_absolute_difference_in_changes_between_members_as_percent_of_their_mean_size": 72.6}, "RPBE against r²SCAN+rVV10": {"on_each_member's_sign": {"agree": 5, "disagree": 0}, "on_each_pair's_order": {"agree": 10, "disagree": 0}, "mean_difference": 1.03, "mean_absolute_difference_as_percent_of_the_mean_size": 31.9, "mean_absolute_difference_in_changes_between_members_as_percent_of_their_mean_size": 12.3}}}]}